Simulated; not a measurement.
{"formula": "DyCuSi", "space_group": "P6_3/mmc", "property": "plasma frequency and Fermi velocity", "method": {"name": "r²SCAN", "program": "Our DFT code and BoltzTraP2 26.3.1", "known_error": "In our tests on 28 metals, its plasma frequencies missed the measured ones by 13% in the median and were mostly too high, most of all in the magnets Fe and FeSn, at 1.7 and 2.6 times the measured."}, "notes": ["BoltzTraP2 interpolated the bands from 6534 irreducible k-points. The sums over the Fermi surface are at 300 K, without spin–orbit coupling. The plasma frequency is Drude's, unscreened. All electrons are taken to have one mean free path λ, which isn't calculated. Correlations that make electrons heavier are left out.", "The remaining notes are on the crystal's structure and ground state.", "Dy is calculated as trivalent, with its 4f electrons held in the core, so their moment and levels are left out. Its PAW file is pslibrary's, regenerated with an added f projector that was set by agreement with VASP."], "caution": "The crystal's structure or ground state is in some doubt; see the notes after the results.", "structure": {"cell": {"a": 4.105, "c": 7.566}, "sites": [["Dy", "2a", 0, 0, 0], ["Cu", "2c", "1/3", "2/3", 0.25], ["Si", "2d", "1/3", "2/3", 0.75]], "relaxed_in": "r²SCAN", "starting_structure": "a measured one from the Crystallography Open Database"}, "values": {"plasma_frequency_eV": 2.93, "rms_fermi_velocity_1e5_m_per_s": 3.87, "resistivity_times_mean_free_path_1e-16_ohm_m2": 27.8, "lowest_plasma_frequency_eV": 2.03, "highest_plasma_frequency_eV": 3.29, "resistivity_times_mean_free_path_along_best_axis_1e-16_ohm_m2": 23.1, "resistivity_times_mean_free_path_along_worst_axis_1e-16_ohm_m2": 46.2}, "ground_state": {"method": "r²SCAN", "program": "our DFT code", "energy_above_hull_meV_per_atom": 0, "magnetic_order_without_4f_moments": "none"}, "notes_on_the_results": {"notes": ["The plasma frequency is 3.29 eV in the ab plane and 2.03 along c, with a root mean square of 2.93. On their own k-mesh, these sums have 0.40 states per eV and atom at the Fermi level.", "The resistivity times λ is 23.1 × 10⁻¹⁶ Ω m² in the ab plane and 46.2 along c, with a harmonic mean of 27.8.", "The remaining notes are on the crystal's structure and ground state.", "Learned potentials relaxed some other structures of this formula and put them higher, and DFT didn't calculate them, so one may still be lower."]}, "run_times": {"this_property": ["Our DFT code, r²SCAN single point with band energies, 2 runs (6 atoms, 600 k-points): 13 s (bands at 64 k-points) and 13 s (bands at 150 k-points) on 4 vCPUs (AMD EPYC).", "Our DFT code, r²SCAN single point with band energies, 13 runs (6 atoms, 600 k-points): from 5 s (bands at 364 k-points) to 16 s (bands at 1,196 k-points) on 16 vCPUs, summing to 2.2 min.", "BoltzTraP2, band interpolation and Boltzmann transport, 5 runs (6 atoms, 6 bands): from 5 s (64 irreducible k-points) to 39 s (2,392 irreducible k-points) on 4 vCPUs (AMD EPYC), summing to 64 s.", "BoltzTraP2, band interpolation and Boltzmann transport (6 atoms, 6 bands, 6,534 irreducible k-points): 5.7 min on 32 vCPUs (AMD EPYC).", "Together these used 3.7 vCPU-hours."]}}